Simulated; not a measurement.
{"formula": "SrMg2Bi2", "space_group": "P-3m1", "property": "point defect", "of": {"defect": "Li on Sr's site"}, "method": {"name": "r²SCAN+rVV10 supercell at one k-point, searched from several starting structures in PBEsol, corrected for its size, and set against HSE06's band edges", "program": "VASP 6.6.1, with our DFT code for the band edges and the permittivity, and pydefect 0.10.1 for the correction", "known_error": "Twenty-four acceptors' levels were 0.26 eV from measured ones on average, and mostly too deep; formation energies were 0.5 eV off for Schottky and Frenkel pairs, nearly all in halides, and a like calculation of neutral oxygen vacancies was 0.8 eV off."}, "notes": ["Charges from +1 to −1 were calculated, in a supercell of 50 atoms whose images lie 11.5 Å apart. There, at one mean-value k-point, away from Γ, VASP relaxed eight defect structures with PBEsol, and then, with r²SCAN+rVV10, the best at each charge that the defect held. A relaxation stops, often at its first step in the second functional, once it is predicted to gain under 4 meV more in the first or 8 meV in the second, and that gain is counted. One that runs out of steps may have up to 50 meV left. The size correction (after Kumagai and Oba) uses a static permittivity of 15.0 to 16.3 by axis.", "Only the nearest neighbours are listed, so longer bonds may be left out.", "The remaining notes are on the crystal's structure and ground state.", "The ground state's two gaps alone don't show whether spin–orbit coupling has inverted the bands.", "Without spin–orbit coupling, the gap in r²SCAN+rVV10 of a compound of Pb, Bi or Po can be far wider than the real one, as it is in PbTe and Bi₂Te₃.", "With spin–orbit coupling a gap in r²SCAN+rVV10 is usually too narrow, unless the bands are inverted, so it needn't be nearer the real one than the gap without."], "structure": {"cell": {"a": 4.798, "c": 7.936}, "sites": [["Sr", "1a", 0, 0, 0], ["Mg", "2d", "1/3", "2/3", 0.3742], ["Bi", "2d", "1/3", "2/3", 0.7467]], "relaxed_in": "r²SCAN+rVV10", "starting_structure": "a calculated one from the Materials Project"}, "values": {"host_band_gap_eV": 1.13, "stable_charges": [0, -1], "transition_levels": [{"charges": "0/-1", "above_valence_band_eV": 0.02, "below_conduction_band_eV": 1.1, "kind": "shallow acceptor"}], "formation_energy_with_fermi_level_at_valence_band_top_eV": {"0": 0.74, "-1": 0.76}, "formation_energy_with_fermi_level_in_mid_gap_eV": 0.2, "growth_for_these_energies": {"favours_the_defect": "most", "chemical_potentials_from_elements_at_0_K_eV": {"Li": -1.06, "Sr": -2.73}, "in_equilibrium_with": ["elemental Bi", "solid Mg₃Bi₂ from the Materials Project", "solid LiMgBi from the Materials Project"]}}, "ground_state": {"method": "r²SCAN+rVV10", "program": "our DFT code", "energy_above_hull_meV_per_atom": 0, "magnetic_order": "none"}, "notes_on_the_results": {"notes": ["Aligned by the mean electrostatic potential, HSE06's valence-band top lies 0.15 eV below r²SCAN+rVV10's, and its conduction-band bottom 0.12 eV below r²SCAN+rVV10's, whose gap is 1.10 eV with the supercell's settings. These values leave out spin–orbit coupling, which narrows the ground state's gap by 0.57 eV. Unless it is said below, a deep level stays put while those edges move, so its depth changes by that edge's shift.", "The level (0/−1) is shallow: no deeper state of its hole was found by a search that began in PBEsol, and a hydrogen-like model with a calculated band mass of 0.37 free-electron masses binds it by roughly 0.021 eV.", "At a charge of −1, it has 6 Bi at 3.32 to 3.37 Å and 6 Mg at 4.02 to 4.06 Å, where Sr had 6 Bi at 3.42 Å and 6 Mg at 4.06 Å.", "With the Fermi level less than 0.37 eV below the conduction-band bottom its energy is below zero, so it would form until it had pushed the Fermi level back."]}, "run_times": {"this_property": ["Our DFT code, r²SCAN single point, 2 runs (5 atoms): 4 s (75 k-points) and 8 s (288 k-points) on 4 vCPUs (AMD EPYC).", "Our DFT code, r²SCAN single point with band energies, 2 runs (5 atoms, 75 k-points): 6 s (bands at 19 k-points) and 8 s (bands at 68 k-points) on 4 vCPUs (AMD EPYC).", "Our DFT code, HSE06 single point with band energies (5 atoms, 144 k-points, bands at 1 k-point): 36 s on 16 vCPUs (AMD EPYC).", "Our DFT code, r²SCAN single point with band energies (5 atoms, 144 k-points, bands at 4 k-points): 7 s on 4 vCPUs (AMD EPYC).", "Our DFT code, r²SCAN DFPT Γ-point phonons, permittivity and Born charges with their ground state (5 atoms, 196 k-points, 847-point k-mesh for the density and further k-points of its own for the field's response): 48 s on 16 vCPUs (AMD EPYC).", "pydefect, finite-size charge corrections, 7 runs: 2 s each on 4 vCPUs (AMD EPYC), summing to 14 s.", "Its runs, timed or not, include those on the perfect crystal, and any on an element, but not those behind its hull of competing phases."]}}